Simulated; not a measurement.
{"formula": "SrZn2P2", "space_group": "P-3m1", "property": "surface energy and band edges", "of": {"face": "(1 0 -1 2)", "termination": "P, with Zn at 0.36 Å beneath it as cut"}, "method": {"name": "r²SCAN on a slab, with HSE06 for the band edges that are marked so", "program": "dft", "known_error": "In our tests on ten faces, ionisation energies were on average 0.4 eV off in HSE06 and 0.8 in r²SCAN, and up to 1.1 and 1.7 too low (MgO), and seven faces' affinities 0.3 and 0.4 eV off on average, and up to 0.9 and 1.2; the surface energy is untested."}, "notes": ["The cut breaks 9.8 Zn–P (2.45 to 2.51 Å), 4.9 Sr–P (3.06 Å) and 4.9 Zn–Zn (2.99 Å) bonds per nm², for the two new faces together.", "The Zn–Zn pairs were taken for bonds by their distances alone. Here those atoms are at most weakly bonded to each other, so those pairs are better read as contacts.", "The slab is bare and stoichiometric. A learned potential (PET-OMat) chose its cut and starting positions, from which r²SCAN relaxed it, with its middle held. A reconstruction may have been missed."], "structure": {"cell": {"a": 4.08, "c": 7.103}, "sites": [["Sr", "1a", 0, 0, 0], ["Zn", "2d", "1/3", "2/3", 0.3708], ["P", "2d", "1/3", "2/3", 0.7243]], "relaxed_in": "r²SCAN", "starting_structure": "a calculated one from the Materials Project", "slab": {"atoms": 40, "thickness_A": 20.0, "surface_cell": {"a": 4.08, "b": 10.02, "gamma": 90.0}}}, "values": {"surface_energy_J_per_m2": 0.7, "ionisation_energy_eV": 4.3, "electron_affinity_eV": 3.21, "ionisation_energy_hse06_eV": 4.52, "electron_affinity_hse06_eV": 3.05, "gap_at_face_eV": 1.09, "tensile_surface_stress_averaged_over_directions_N_per_m": 0.3, "outer_atoms_move_out_from_slab_middle_A": {"P": -0.03}}, "measured": ["Measured on SrZn2P2 (P-3m1): ionisation energy 5 eV (powder, photoelectron yield spectroscopy)."], "ground_state": {"method": "r²SCAN", "program": "dft", "energy_above_hull_meV_per_atom": 0, "magnetic_order": "none"}, "notes_on_the_results": {"notes": ["The remaining notes are on the crystal's structure and ground state.", "At its size, the gap in r²SCAN is typically 20 to 40% too narrow, by our tests, and can be under half the real one."]}, "run_times": {"this_property": ["The learned potential PET-OMat, first guess at the structure, which DFT may not use (5 atoms): 9 s on 4 vCPUs (AMD EPYC).", "The learned potential PET-OMat, screening and relaxations of candidate slabs, 3 runs (at most 128 atoms): from 26 s (1 face) to 2.4 min (12 faces) on 16 vCPUs, summing to 3.2 min.", "r²SCAN relaxation in a fixed cell, 4 runs (8 k-points, cell with vacuum): from 12 s (25 atoms, 5 steps) to 19 s (40 atoms, 4 steps) on 16 vCPUs (AMD EPYC), summing to 67 s.", "r²SCAN relaxation in a fixed cell, 2 runs (16 k-points, cell with vacuum): 8 s (10 atoms, 3 steps) and 12 s (15 atoms, 2 steps) on 4 vCPUs (AMD EPYC).", "r²SCAN single point, 3 runs (cell with vacuum): from 10 s (25 atoms, 15 k-points) to 16 s (40 atoms, 10 k-points) on 16 vCPUs (AMD EPYC), summing to 40 s.", "r²SCAN single point, 9 runs: from 5 s (5 atoms, 100 k-points) to 43 s (30 atoms, 10 k-points, cell with vacuum) on 4 vCPUs (AMD EPYC), summing to 2.1 min.", "r²SCAN single point with band energies, 2 runs (cell with vacuum): 35 s (40 atoms, 10 k-points, bands at 21 k-points) and 45 s (35 atoms, 15 k-points, bands at 35 k-points) on 16 vCPUs (AMD EPYC).", "r²SCAN single point with band energies, 3 runs: from 5 s (5 atoms, 196 k-points, bands at 1 k-point) to 10 s (15 atoms, 25 k-points, bands at 16 k-points, cell with vacuum) on 4 vCPUs (AMD EPYC), summing to 20 s.", "HSE06 single point with band energies (5 atoms, 196 k-points, bands at 1 k-point): 13 s on 16 vCPUs (AMD EPYC).", "HSE06 single point, 3 runs (cell with vacuum): from 13 s (10 atoms, 9 k-points) to 5.7 min (30 atoms, 6 k-points) on 16 vCPUs (AMD EPYC), summing to 9.3 min.", "Together these used 4.4 vCPU-hours.", "These runs were for 3 cuts of its faces together."]}}